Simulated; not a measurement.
{"formula": "BaCaSn", "space_group": "Pnma", "property": "core-level binding energy in X-ray photoemission", "of": {"line": "Sn 3d5/2"}, "method": {"name": "HSE06 without the valence electrons' spin–orbit coupling, with a core electron taken out of one atom in a supercell of 48 atoms, and the valence electrons relaxed (ΔSCF)", "program": "dft", "known_error": "In our tests without moments, this calculation in HSE06 put 15 measured lines of elements past Ti too low by 0.4 to 2.8 eV, so only differences between one element's crystals should be set against measurements."}, "notes": ["The hole leaves the supercell charged. The DFT code adds 0.12 eV for its periodic images, with the electrons' permittivity of 13.7 to 15.0 that it gives in r²SCAN.", "Counted from the valence band's top, an energy tells as much of that top as of the atom's charge, and a spectrum that is counted from the Fermi level would lie higher.", "The energies are the calculation's own, with no measured line to set their scale. In the supercell, the DFT code's search for a lower state of the electrons was off. Satellites, vibrations and surfaces are left out."], "structure": {"cell": {"a": 8.898, "b": 5.318, "c": 9.674}, "sites": [["Ba", "4c", 0.0207, 0.25, 0.1818], ["Ca", "4c", 0.1441, 0.25, 0.5728], ["Sn", "4c", 0.2768, 0.25, 0.8929]], "relaxed_in": "r²SCAN", "starting_structure": "a calculated one from the Materials Project"}, "values": {"binding_energy_from_the_valence_band_top_eV": 480.93, "counted_from": "the valence band's top"}, "ground_state": {"method": "r²SCAN", "program": "dft", "energy_above_hull_meV_per_atom": 0, "magnetic_order": "none"}, "notes_on_the_results": {"notes": ["The same calculation in plain r²SCAN gives 483.47 eV. Part of that difference is the core's own, and alike in all of the element's crystals.", "The remaining notes are on the crystal's structure and ground state.", "At its size, the gap in r²SCAN is typically 20 to 40% too narrow, by our tests, and can be under half the real one."]}, "run_times": {"this_property": ["HSE06 single point (12 atoms, 36 k-points): 30 s on 16 vCPUs (AMD EPYC).", "r²SCAN DFPT permittivity and Born charges with their ground state (12 atoms, 72 k-points, 360-point k-mesh for the density and further k-points of its own for the field's response): 6.5 min on 16 vCPUs (AMD EPYC).", "pydefect, image-charge correction: 1 s on 4 vCPUs (AMD EPYC).", "HSE06 ΔSCF core-level binding energy from a ground state and a spin-polarised core-hole run (48 atoms, 9 k-points): 54 min on 32 vCPUs (Intel Xeon).", "r²SCAN single point (12 atoms, 36 k-points): 7 s on 4 vCPUs (AMD EPYC).", "r²SCAN ΔSCF core-level binding energy from a ground state and a spin-polarised core-hole run (48 atoms, 9 k-points): 3.4 min on 16 vCPUs (AMD EPYC).", "Together these used 32 vCPU-hours."]}}